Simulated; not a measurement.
{"formula": "LaFe4Al8", "space_group": "I4/mmm", "property": "shifts of the vibrations at Γ with pressure", "method": {"name": "harmonic modes at Γ, from force constants by displacements in r²SCAN, in cells with 2% less and more volume, with the shape and atoms relaxed, in the same magnetic order", "program": "The DFT code, with our own scripts for the modes and their slopes", "known_error": "In our only test on a metal, Sb, the slope was nearly twice the measured one, while in 14 insulators without moments, half of 62 measured slopes, all under 10 cm⁻¹ per GPa, were met within 0.4."}, "notes": ["A Grüneisen parameter is −d ln ν/d ln V, and a slope is that times the frequency over the bulk modulus, both at zero pressure and 0 K.", "In our tests, two codes' Grüneisen parameters differed by up to 0.15 for lines above 170 cm⁻¹, and mostly by up to 0.4 for those from 90 to 150, and none under 90 was compared. For a line near 90 cm⁻¹ that pressure softens fast, they were −5.9 and −4.4.", "In our tests on 20 non-magnetic metals in r²SCAN, 1.5 times the k-points along each axis changed the highest line's Grüneisen parameter by 3% or less in 18, and by 10 and 14% in the other two.", "The magnetic order lowers the symmetry, and so splits some lines. Their means are given.", "The k-points can move a metal's low modes far: in our tests a denser mesh raised one by half in one metal, and made a large imaginary one real in another.", "The remaining notes are on the crystal's structure and ground state.", "r²SCAN can give a metal moments that are too large, or that the real one lacks, and can choose the wrong order."], "caution": "Some of these results are doubtful; see the notes after them.", "values": {"highest_mode_slope_cm-1_per_GPa": 5.4, "highest_mode_gruneisen_parameter": 1.65, "least_gruneisen_parameter_of_modes_from_50_cm-1": 0.91, "modes": [{"frequency_cm-1": 139, "symmetry": "Eu", "allowed_in": "infrared", "gruneisen_parameter": 1.3, "slope_cm-1_per_GPa": 1.6, "kinetic_energy_and_motion": "La 63%, Fe 26%"}, {"frequency_cm-1": 142, "symmetry": "A2u", "allowed_in": "infrared", "gruneisen_parameter": 1.5, "slope_cm-1_per_GPa": 2.0, "kinetic_energy_and_motion": "La 69%, Fe 26%"}, {"frequency_cm-1": 150, "symmetry": "B1u", "allowed_in": "neither Raman nor infrared", "gruneisen_parameter": 1.1, "slope_cm-1_per_GPa": 1.6, "kinetic_energy_and_motion": "Fe 100%"}, {"frequency_cm-1": 172, "symmetry": "Eg", "allowed_in": "Raman", "gruneisen_parameter": 1.43, "slope_cm-1_per_GPa": 2.3, "kinetic_energy_and_motion": "Al 100%"}, {"frequency_cm-1": 185, "symmetry": "B2u", "allowed_in": "neither Raman nor infrared", "gruneisen_parameter": 1.48, "slope_cm-1_per_GPa": 2.6, "kinetic_energy_and_motion": "Al 100%"}, {"frequency_cm-1": 187, "symmetry": "B1u", "allowed_in": "neither Raman nor infrared", "gruneisen_parameter": 1.82, "slope_cm-1_per_GPa": 3.2, "kinetic_energy_and_motion": "Fe 100%"}, {"frequency_cm-1": 194, "symmetry": "Eu", "allowed_in": "infrared", "gruneisen_parameter": 1.45, "slope_cm-1_per_GPa": 2.6, "kinetic_energy_and_motion": "Fe 92%"}, {"frequency_cm-1": 205, "symmetry": "A2u", "allowed_in": "infrared", "gruneisen_parameter": 1.24, "slope_cm-1_per_GPa": 2.4, "kinetic_energy_and_motion": "Al 52%, Fe 43%"}, {"frequency_cm-1": 210, "symmetry": "A1u", "allowed_in": "neither Raman nor infrared", "gruneisen_parameter": 1.31, "slope_cm-1_per_GPa": 2.6, "kinetic_energy_and_motion": "Fe 100%"}, {"frequency_cm-1": 217, "symmetry": "Eu", "allowed_in": "infrared", "gruneisen_parameter": 1.6, "slope_cm-1_per_GPa": 3.3, "kinetic_energy_and_motion": "Al 76%, Fe 22%"}, {"frequency_cm-1": 218, "symmetry": "B1g", "allowed_in": "Raman", "gruneisen_parameter": 0.91, "slope_cm-1_per_GPa": 1.9, "kinetic_energy_and_motion": "Al 100%"}, {"frequency_cm-1": 232, "symmetry": "B2g", "allowed_in": "Raman", "gruneisen_parameter": 1.86, "slope_cm-1_per_GPa": 4.1, "kinetic_energy_and_motion": "Al 100%"}, {"frequency_cm-1": 234, "symmetry": "B2u", "allowed_in": "neither Raman nor infrared", "gruneisen_parameter": 1.12, "slope_cm-1_per_GPa": 2.5, "kinetic_energy_and_motion": "Fe 97%"}, {"frequency_cm-1": 240, "symmetry": "A2u", "allowed_in": "infrared", "gruneisen_parameter": 1.4, "slope_cm-1_per_GPa": 3.2, "kinetic_energy_and_motion": "Fe 89%"}, {"frequency_cm-1": 245, "symmetry": "Eu", "allowed_in": "infrared", "gruneisen_parameter": 1.4, "slope_cm-1_per_GPa": 3.2, "kinetic_energy_and_motion": "Fe 70%, Al 27%"}, {"frequency_cm-1": 246, "symmetry": "A2g", "allowed_in": "neither Raman nor infrared", "gruneisen_parameter": 1.48, "slope_cm-1_per_GPa": 3.4, "kinetic_energy_and_motion": "Al 100%"}, {"frequency_cm-1": 259, "symmetry": "A1g", "allowed_in": "Raman", "gruneisen_parameter": 1.66, "slope_cm-1_per_GPa": 4.0, "kinetic_energy_and_motion": "Al 100%"}, {"frequency_cm-1": 268, "symmetry": "Eu", "allowed_in": "infrared", "gruneisen_parameter": 1.42, "slope_cm-1_per_GPa": 3.6, "kinetic_energy_and_motion": "Al 77%, Fe 16%"}, {"frequency_cm-1": 304, "symmetry": "A2g", "allowed_in": "neither Raman nor infrared", "gruneisen_parameter": 1.36, "slope_cm-1_per_GPa": 3.9, "kinetic_energy_and_motion": "Al 100%"}, {"frequency_cm-1": 305, "symmetry": "B2g", "allowed_in": "Raman", "gruneisen_parameter": 2.07, "slope_cm-1_per_GPa": 5.9, "kinetic_energy_and_motion": "Al 100%"}, {"frequency_cm-1": 316, "symmetry": "Eu", "allowed_in": "infrared", "gruneisen_parameter": 1.49, "slope_cm-1_per_GPa": 4.4, "kinetic_energy_and_motion": "Al 86%"}, {"frequency_cm-1": 322, "symmetry": "B1g", "allowed_in": "Raman", "gruneisen_parameter": 1.29, "slope_cm-1_per_GPa": 3.9, "kinetic_energy_and_motion": "Al 100%"}, {"frequency_cm-1": 322, "symmetry": "A1g", "allowed_in": "Raman", "gruneisen_parameter": 1.01, "slope_cm-1_per_GPa": 3.1, "kinetic_energy_and_motion": "Al 100%"}, {"frequency_cm-1": 333, "symmetry": "Eg", "allowed_in": "Raman", "gruneisen_parameter": 1.38, "slope_cm-1_per_GPa": 4.3, "kinetic_energy_and_motion": "Al 100%"}, {"frequency_cm-1": 344, "symmetry": "A2u", "allowed_in": "infrared", "gruneisen_parameter": 1.35, "slope_cm-1_per_GPa": 4.4, "kinetic_energy_and_motion": "Al 95%"}, {"frequency_cm-1": 346, "symmetry": "B2u", "allowed_in": "neither Raman nor infrared", "gruneisen_parameter": 1.42, "slope_cm-1_per_GPa": 4.6, "kinetic_energy_and_motion": "Al 97%"}, {"frequency_cm-1": 352, "symmetry": "Eu", "allowed_in": "infrared", "gruneisen_parameter": 1.65, "slope_cm-1_per_GPa": 5.4, "kinetic_energy_and_motion": "Al 78%, Fe 22%"}], "bulk_modulus_GPa": 106, "percent_change_of_axes_for_1_percent_of_volume": {"a": 0.33, "c": 0.33}}, "structure": {"cell": {"a": 8.901, "c": 5.015}, "sites": [["La", "2a", 0, 0, 0], ["Fe", "8f", 0.25, 0.25, 0.25], ["Al", "8i", 0.3468, 0, 0], ["Al", "8j", 0.2712, 0.5, 0]], "relaxed_in": "r²SCAN", "starting_structure": "a calculated one from the Materials Project"}, "ground_state": {"method": "r²SCAN", "program": "dft", "energy_above_hull_meV_per_atom": 0, "magnetic_order": "antiferromagnetic"}, "notes_on_the_results": {"notes": ["If it's really a metal, free electrons largely hide the infrared lines.", "A separate calculation of its harmonic spectrum, by frozen waves, found no imaginary mode at its own wavevectors."]}, "run_times": {"this_property": ["r²SCAN relaxation in a fixed cell, 6 runs (26 atoms, 224 k-points, spin-polarised): from 29 s (2 steps) to 58 s (4 steps) on 16 vCPUs (AMD EPYC), summing to 4.4 min.", "r²SCAN finite-difference Γ-point phonons with their ground state, 3 runs (26 atoms, 224 k-points, spin-polarised): 53 to 60 min each on 16 vCPUs (AMD EPYC), summing to 2.8 h.", "Together these used 46 vCPU-hours."]}}